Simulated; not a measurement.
{"formula": "MgZnIn2F6", "space_group": "Fm-3m", "property": "orbital make-up of the electronic states", "method": {"name": "r²SCAN, with Löwdin's projections of the states", "program": "our DFT code", "known_error": "In our tests on 61 crystals, our DFT code and VASP agreed within 0.05 eV on a centre and 1 point on a share nine times in ten, but another choice of orbitals often changes a share by 10 to 60% of itself, and typically moves a centre by 0.1 eV, or by 0.3 for an early metal's d and 0.7 for a metal's p."}, "notes": ["Our DFT code projects the states on free atoms' orbitals, made orthogonal by Löwdin's method, and our own script averages over energy, so counts and shares are approximate.", "A shell's centre is the mean energy of the middle 80% of its filled states, over all its element's atoms, and its marks are the means around their 10% and 90% points. Its count includes its share of the bonds, so a formally empty shell has one too.", "What a shell has below the lowest energy that is counted, as in the 2s bands of N, O and F, is left out, so its count can be short.", "In our tests against measurement (in arXiv:1505.05245 and arXiv:2007.11150), r²SCAN put the d states of Zn and Cd 1.6 to 3.2 eV too high.", "Energies are from the valence-band top, and states are counted down to −12 eV, or −17 for Zn 3d and In 5s. A shell may have gaps between its marks, so its centre is a mean and needn't be a level. Weight in a distant band can pull a mark far out, and the centre too.", "The shares of the highest filled and the lowest empty state are means over any states that are degenerate with them. Those within 0.3 eV can differ, since a flatter band nearby can outweigh that state.", "The rest of the states lies in shells that aren't named, such as most elements' outer s, or in no orbital, as between the atoms. Most metals' empty p shells aren't projected on, so their neighbours' counts and shares take in part of that weight.", "These states are calculated without spin–orbit coupling, which would split In 5p.", "The remaining notes are on the crystal's structure and ground state.", "The gap of a halide in r²SCAN is typically 25 to 35% too narrow, by our tests."], "structure": {"cell": {"a": 8.188}, "sites": [["Mg", "4a", 0, 0, 0], ["Zn", "4b", 0.5, 0.5, 0.5], ["In", "8c", 0.25, 0.25, 0.25], ["F", "24e", 0.2475, 0, 0]], "relaxed_in": "r²SCAN", "starting_structure": "a calculated one from the Alexandria database"}, "values": {"filled_shells": {"Zn 3d": {"electrons_per_atom": 10.0, "centre_eV": -5.39, "lower_mark_eV": -6.7, "upper_mark_eV": -3.3}, "In 5s": {"electrons_per_atom": 1.8, "centre_eV": -1.46, "lower_mark_eV": -5.9, "upper_mark_eV": -0.2}, "In 5p": {"electrons_per_atom": 0.5, "centre_eV": -4.79, "lower_mark_eV": -6.2, "upper_mark_eV": -1.9}, "F 2p": {"electrons_per_atom": 5.7, "centre_eV": -4.64, "lower_mark_eV": -6.5, "upper_mark_eV": -3.3}}, "shares_within_0.3_eV_of_the_valence_band_top_percent": {"In 5s": 72, "F 2p": 26, "In 5p": 1, "the rest": 1}, "shares_within_0.3_eV_of_the_conduction_band_bottom_percent": {"In 5p": 72, "F 2p": 9, "In 5s": 1, "the rest": 18}, "shares_of_the_highest_filled_state_percent": {"In 5s": 76, "F 2p": 23}, "shares_of_the_lowest_empty_state_percent": {"In 5p": 74, "F 2p": 8, "the rest": 18}}, "ground_state": {"method": "r²SCAN", "program": "our DFT code", "energy_above_hull_meV_per_atom": 83, "magnetic_order": "none"}, "run_times": {"this_property": ["Our DFT code, r²SCAN single point with density of states (10 atoms, 6×6×6 k-mesh, 12×12×12 k-mesh for the density of states): 6 s on 16 vCPUs (AMD EPYC)."]}}